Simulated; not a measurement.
{"material": "amorphous As₂₇Ge₂₃Te₃₆Se₁₄", "family": "selector and phase-change alloys", "design": {"base": "Te", "second": "Ge", "second_percent": 23, "third": "Se", "third_percent": 14, "fourth": "As", "fourth_percent": 27}, "nominal_atomic_percent": {"As": 27.0, "Ge": 23.0, "Se": 14.0, "Te": 36.0}, "method": "One cell of this glass, which learned potentials quenched from the melt and DFT then relaxed. One cell's values scatter about the glass's. The melts were cooled under a load, which was chosen to bring six trial glasses near their measured densities. So fast a quench leaves more disorder than a real glass has, and the composition may really crystallise or unmix. VASP then calculated the cells in r²SCAN+rVV10 at one k-point, without spin. A cell counts as relaxed if no force is over 0.15 eV/Å. A learned potential proposes how the ions follow a strain or a field, and directions in which it slides are pinned. That can leave one cell's modulus a fifth too high. The moduli are Voigt's averages, an upper bound. Neighbours are counted within 0.4 Å of the sum of their covalent radii but not across four-membered rings, and their means are over the atoms. The mean bond length averages each kind of bond's median. The formation energy is from the elements' crystals and molecules, whose runs had their own cutoff and k-meshes, with no correction. The electrons' responses are plain r²SCAN's. The spectrum is of independent electrons on a finer mesh, with the empty bands raised by HSE06's shift. Tauc's line is fitted where α is 100,000 to 400,000 per cm. The index is at 1550 nm, from that spectrum alone. The index leaves out the defects' absorption, below the Tauc gap or under 0.25 eV in r²SCAN. A nearly gapless cell's index can be a fifth from the others'.", "check_against_measurements": {"summary": "Against measurements on chalcogenide films and glasses, this method's mean error, and its root-mean-square error in a change, were: density 3% low and 4% (32 cases, and 1 with no value); Young's modulus 14% low and 20% (32 cases); index 7% high and 11% (18 cases); dielectric constant κ 4% high and 24% (8 cases, and 2 with no value); Tauc gap 22% low and 29% (27 cases). Over amorphous materials of all sorts, they were 1% high and 2% for 50 bond lengths, and 1% high and 13% for 53 coordination numbers. Between like materials the Tauc gap did no better than predicting no change. There were too few cases to judge dielectric constant κ. No formation energy or thermal conductivity was compared.", "properties": {"density": {"bar": "met", "least_change_taken_as_resolved": "10%"}, "Young's modulus": {"bar": "missed, with an error in a change of 20%, against a bar of 13% and 44% for predicting no change", "least_change_taken_as_resolved": "22%"}, "refractive index": {"bar": "missed, with an error in a change of 11%, against a bar of 3.5% and 22% for predicting no change", "least_change_taken_as_resolved": "13%"}, "mean bond length": {"bar": "missed, with an error in a change of 2.7% among films, against a bar of 2% and 22% for predicting no change", "least_change_taken_as_resolved": "4%"}, "mean coordination number": {"bar": "missed, with an error in a change of 13% (15% among films), against a bar of 10% and 69% for predicting no change", "least_change_taken_as_resolved": "17%"}}, "failed": {"Tauc gap, between like materials": "an error in a change of 29%, against a bar of 9% and 24% for predicting no change"}}, "atoms_in_the_cell": {"As": 28, "Ge": 24, "Se": 14, "Te": 37}, "density_g_per_cm3": 5.188, "youngs_modulus_gpa": 23.765, "mean_coordination": 2.777, "mean_bond_length_angstrom": 2.573, "formation_energy_ev_per_atom": 0.032, "static_dielectric_constant": 19.708, "refractive_index": 4.013, "tauc_gap_ev": 0.729, "bulk_modulus_gpa": 19.747, "shear_modulus_gpa": 9.145, "electronic_dielectric_constant": 13.703, "hse06_gap_between_levels_at_gamma_ev": 0.835, "failures": [], "structure_from_the_learned_potential": {"cubic_cell_side_angstrom": 14.557, "positions_angstrom": {"As": [[1.062, 6.294, 8.952], [0.324, 13.23, 6.429], [13.578, 13.777, 1.405], [12.939, 8.921, 8.721], [6.956, 6.014, 8.598], [13.357, 6.697, 9.86], [8.795, 4.829, 1.61], [10.681, 4.857, 5.311], [13.527, 10.499, 14.235], [5.803, 9.025, 0.238], [9.966, 0.823, 8.282], [10.013, 11.459, 0.64], [8.943, 10.252, 13.306], [1.376, 13.878, 13.435], [12.806, 13.456, 9.963], [2.179, 13.614, 9.85], [6.755, 9.353, 11.031], [10.802, 0.625, 5.302], [1.769, 13.646, 3.288], [11.736, 2.307, 2.33], [2.669, 14.125, 6.747], [10.284, 13.48, 3.585], [4.145, 1.773, 2.112], [5.271, 9.709, 9.035], [3.773, 4.175, 8.09], [8.072, 2.878, 2.959], [1.407, 3.876, 8.765], [13.596, 12.92, 13.663]], "Ge": [[1.89, 7.985, 1.446], [5.732, 1.905, 11.025], [12.165, 3.252, 10.981], [2.134, 8.075, 5.609], [7.79, 11.579, 1.773], [0.171, 5.199, 3.845], [11.251, 0.005, 1.571], [1.132, 11.246, 3.267], [7.111, 13.26, 9.526], [2.073, 3.11, 11.087], [10.178, 2.727, 4.186], [6.592, 9.161, 7.002], [10.844, 8.832, 12.555], [0.223, 12.476, 8.809], [7.985, 7.233, 10.519], [5.064, 1.158, 4.503], [7.792, 9.913, 3.662], [10.774, 13.009, 8.667], [10.619, 9.802, 6.072], [5.09, 7.105, 3.737], [10.682, 4.767, 12.777], [7.844, 3.215, 10.713], [4.459, 4.768, 3.032], [13.152, 3.854, 0.849]], "Se": [[9.881, 3.301, 0.089], [8.148, 8.391, 0.026], [10.205, 8.075, 10.382], [10.958, 12.154, 6.454], [7.404, 7.584, 3.477], [10.175, 9.843, 3.737], [0.966, 11.04, 5.704], [2.163, 5.618, 5.106], [6.438, 14.263, 11.604], [7.628, 0.233, 7.811], [5.142, 12.078, 8.765], [8.117, 3.94, 8.475], [6.763, 11.006, 5.523], [12.764, 10.06, 11.899]], "Te": [[3.392, 13.928, 1.288], [8.936, 8.068, 7.113], [11.636, 5.017, 8.842], [4.76, 5.663, 10.105], [9.844, 13.824, 14.066], [5.977, 11.65, 14.488], [13.129, 11.572, 2.802], [1.564, 9.933, 14.243], [0.746, 3.153, 2.336], [3.892, 13.017, 4.691], [9.053, 11.626, 10.023], [3.426, 9.156, 3.257], [2.547, 12.048, 11.952], [9.865, 1.527, 10.954], [1.797, 6.624, 11.465], [10.802, 6.014, 2.926], [5.635, 5.727, 0.75], [4.303, 2.612, 13.052], [13.222, 1.26, 4.277], [14.153, 7.4, 2.51], [2.674, 1.96, 5.615], [4.738, 7.319, 6.371], [0.793, 9.931, 9.088], [13.237, 4.678, 5.992], [13.137, 1.163, 8.662], [0.643, 0.747, 11.214], [7.702, 13.781, 3.133], [6.153, 1.575, 0.444], [11.613, 6.866, 14.111], [4.773, 8.418, 12.445], [4.354, 1.723, 8.843], [8.0, 5.32, 12.379], [6.562, 4.0, 4.758], [13.255, 1.793, 13.685], [0.213, 4.476, 12.464], [12.739, 8.334, 6.163], [2.905, 5.836, 0.304]]}}, "structure_relaxed_by_dft": {"cubic_cell_side_angstrom": 14.572, "positions_angstrom": {"As": [[1.175, 6.388, 8.992], [0.337, 13.311, 6.336], [13.627, 13.721, 1.544], [13.033, 8.985, 8.631], [7.075, 5.965, 8.609], [13.505, 6.869, 9.916], [8.859, 4.858, 1.86], [10.507, 4.596, 5.558], [13.549, 10.528, 14.298], [5.804, 9.001, 0.242], [9.812, 0.51, 7.646], [10.06, 11.383, 0.682], [8.962, 10.32, 13.302], [1.226, 14.029, 13.449], [12.664, 13.329, 9.844], [2.09, 13.798, 9.793], [6.826, 9.414, 11.015], [10.928, 0.494, 5.42], [1.648, 13.661, 3.105], [11.672, 2.251, 2.469], [2.697, 14.242, 6.601], [10.264, 13.287, 3.838], [4.01, 1.879, 1.852], [5.358, 9.621, 9.003], [3.769, 4.173, 7.98], [7.965, 2.884, 3.103], [1.404, 3.943, 8.759], [13.532, 12.989, 13.756]], "Ge": [[1.916, 8.104, 1.413], [5.748, 1.915, 10.885], [11.939, 3.322, 11.367], [2.228, 8.236, 5.662], [7.818, 11.605, 1.798], [14.398, 5.555, 4.125], [11.303, 14.462, 1.836], [1.203, 11.181, 3.229], [7.09, 13.191, 9.285], [2.019, 3.235, 11.114], [10.069, 2.517, 4.336], [6.723, 9.163, 6.965], [10.859, 8.855, 12.607], [0.179, 12.542, 8.726], [7.984, 7.232, 10.56], [4.887, 1.283, 4.245], [7.83, 9.902, 3.627], [10.783, 12.872, 8.298], [10.751, 9.518, 5.884], [5.079, 7.063, 3.74], [10.542, 4.874, 12.987], [7.882, 3.235, 10.858], [4.582, 4.652, 3.233], [12.844, 3.923, 0.898]], "Se": [[9.761, 3.339, 0.203], [8.149, 8.426, 14.567], [10.27, 7.96, 10.447], [11.736, 11.639, 6.507], [7.409, 7.59, 3.47], [10.228, 9.643, 3.582], [1.109, 11.142, 5.709], [2.03, 5.82, 5.213], [6.554, 14.269, 11.359], [7.51, 14.461, 7.309], [5.038, 11.982, 8.807], [8.366, 3.972, 8.646], [6.959, 11.053, 5.553], [12.8, 10.079, 11.942]], "Te": [[3.098, 14.006, 0.969], [9.037, 7.936, 7.069], [11.701, 5.262, 8.852], [4.848, 5.561, 10.054], [9.969, 13.813, 14.247], [5.901, 11.671, 0.083], [13.166, 11.486, 2.789], [1.592, 10.071, 14.249], [0.644, 3.509, 2.384], [3.884, 13.192, 4.469], [9.056, 11.546, 9.713], [3.53, 9.184, 3.231], [2.561, 12.343, 11.929], [9.784, 1.625, 11.432], [1.93, 6.616, 11.509], [11.003, 5.745, 3.216], [5.544, 5.623, 0.798], [4.168, 2.355, 12.916], [13.725, 1.798, 4.075], [14.197, 7.704, 2.444], [2.559, 2.088, 5.537], [4.811, 7.378, 6.385], [0.832, 10.021, 9.04], [12.835, 3.936, 6.62], [13.229, 1.118, 8.796], [0.447, 0.913, 11.071], [7.767, 13.846, 3.124], [6.12, 1.516, 0.358], [11.569, 6.955, 14.283], [4.795, 8.58, 12.406], [4.527, 1.729, 8.613], [7.899, 5.395, 12.486], [6.69, 4.14, 5.001], [13.182, 1.932, 13.669], [0.24, 4.583, 12.566], [12.942, 8.122, 6.122], [2.82, 5.819, 0.394]]}}, "run_times": ["melt and quench on a learned NEP in LAMMPS, and an anneal on PET-MAD-S 1.6, 6 runs (97 to 103 atoms): 949 to 1,176 s each on 4 vCPUs (AMD EPYC).", "r²SCAN+rVV10 relaxation in VASP, 6 runs (97 to 103 atoms): 296 to 620 s each on 16 vCPUs (AMD EPYC, Intel Xeon).", "r²SCAN response to a field in VASP, 3 runs (97 to 103 atoms): 1,101 to 1,966 s each on 16 vCPUs (AMD EPYC, Intel Xeon).", "r²SCAN+rVV10 force constants in VASP, 3 runs (97 to 103 atoms): 443 to 1,012 s each on 16 vCPUs (AMD EPYC, Intel Xeon).", "r²SCAN+rVV10 elastic constants in VASP, 6 runs (97 to 103 atoms): 611 to 1,715 s each on 16 vCPUs (AMD EPYC).", "HSE06 levels in VASP, 4 runs (97 to 103 atoms): 135 to 239 s each on 16 vCPUs (AMD EPYC, Intel Xeon).", "r²SCAN optical spectrum in VASP, 4 runs (97 to 103 atoms): 422 to 830 s each on 16 vCPUs (AMD EPYC).", "r²SCAN response to a field in VASP, with no result: 95 s on 16 vCPUs (AMD EPYC)."]}